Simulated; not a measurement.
{"formula": "YBiO2F2", "space_group": "P-4m2", "property": "pair of antisites", "of": {"defect": "Bi and Y on each other's sites", "charge": 0}, "method": {"name": "r²SCAN supercell, relaxed in a fixed cell", "program": "dft", "known_error": "It wasn't checked against measurement; in our tests larger cells changed it by up to 0.52 eV, and may change it by more where the two atoms aren't neighbours or leave their sites."}, "notes": ["Two nearby atoms of unlike elements, from among Bi and Y, were exchanged in a supercell of 60 atoms that repeats every 10.3 Å, and all atoms were relaxed in the fixed cell.", "Only the neutral defect was calculated, though in a crystal with a gap a charged one may cost less.", "The values leave out spin–orbit coupling.", "The remaining notes are on the crystal's structure and ground state.", "With spin–orbit coupling a gap in r²SCAN is usually too narrow, so it needn't be nearer the real one than the gap without."], "values": {"energy_to_exchange_two_nearby_atoms_eV": 0.12}, "structure": {"cell": {"a": 3.885, "c": 5.583}, "sites": [["Y", "1a", 0, 0, 0], ["Bi", "1c", 0.5, 0.5, 0.5], ["O", "2g", 0, 0.5, 0.2565], ["F", "2g", 0, 0.5, 0.7847]], "relaxed_in": "r²SCAN", "starting_structure": "a calculated one from the Materials Project"}, "ground_state": {"method": "r²SCAN", "program": "dft", "energy_above_hull_meV_per_atom": 100, "magnetic_order": "none"}, "notes_on_the_results": {"notes": ["The pair is Bi–Y (3.92 Å), whose exchange takes 0.12 eV.", "The mean distance to the atoms that were nearest to each site goes from 2.44 to 2.36 Å with Y on Bi's site (4 O and 4 F) and from 2.35 to 2.43 Å with Bi on Y's site (4 O and 4 F).", "The crystal's gap in r²SCAN is 2.59 eV, and the swap leaves no level deep in it, and no free electrons or holes.", "A learned potential (PET-OMat) gave DFT its first guess, and found no other low minimum by pushing the atoms around this pair, leaving aside any in which it goes back.", "The remaining notes are on the crystal's structure and ground state.", "Without spin–orbit coupling, a wide gap in r²SCAN of an oxide of Bi is typically within about 10% of the measured edge of absorption."]}, "run_times": {"this_property": ["The learned potential PET-OMat, relaxations of a supercell with an antisite pair (60 atoms, 1 defect position): 26 s on 16 vCPUs (AMD EPYC).", "r²SCAN relaxation in a fixed cell, 2 runs (60 atoms, 2×2×2 k-mesh, 5 steps): 19 to 25 s each on 16 vCPUs.", "r²SCAN single point, 3 runs (60 atoms): from 14 s (2×2×2 k-mesh, spin-polarised) to 33 s (3×3×3 k-mesh) on 16 vCPUs, summing to 66 s.", "r²SCAN single point, 2 runs (6 atoms): 4 s (270 k-points) and 4 s (80 k-points) on 4 vCPUs (AMD EPYC).", "Together these used 37 vCPU-minutes.", "Its runs, timed or not, include those on the perfect crystal."]}}